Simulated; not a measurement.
{"formula": "AgIn2SbTe2", "space_group": "Cmc2_1", "property": "point defect", "of": {"defect": "Sn on In's site"}, "method": {"name": "DD-RSH-CAM supercell at one k-point, with the atoms held where r²SCAN+rVV10 left them after a search in PBEsol, and corrected for its size", "program": "VASP 6.6.1, with our DFT code for the band gap and the permittivities, and pydefect 0.10.1 for the correction", "known_error": "Seventeen donors' levels were 0.19 eV from measured ones on average, but the six deeper than 0.1 eV were 0.4 off and the worst 1.7."}, "notes": ["Charges from +1 to −1 were calculated, in a supercell of 48 atoms whose images lie 10.9 Å apart. There, at one mean-value k-point, away from Γ, VASP relaxed eleven defect structures with PBEsol, and then, with r²SCAN+rVV10, the best at each charge that the defect held. A relaxation stops, often at its first step in the second functional, once it is predicted to gain under 4 meV more in the first or 8 meV in the second, and that gain is counted. One that runs out of steps may have up to 50 meV left. The size correction (after Kumagai and Oba) uses a static permittivity of 13.1 to 16.0 by axis, from our DFT code's perturbation theory with r²SCAN. That functional gives this crystal a direct gap of only 0.37 eV, so the permittivity is a rough one, from a coarse k-mesh that avoids the points of high symmetry.", "Only the nearest neighbours are listed, so longer bonds may be left out.", "The remaining notes are on the crystal's structure and ground state.", "r²SCAN+rVV10 puts Cu's and Ag's filled d levels too high, so such a compound's gap is typically 0.6 to 1.1 eV too narrow, and can close."], "caution": "Some of these results are doubtful; see the notes after them.", "structure": {"cell": {"a": 13.727, "b": 7.895, "c": 7.571}, "sites": [["Ag", "4a", 0, 0.1789, 0], ["In", "8b", 0.154, 0.3202, 0.4859], ["Sb", "4a", 0, 0.1376, 0.3532], ["Te", "8b", 0.168, 0.3369, 0.8666]], "relaxed_in": "r²SCAN+rVV10", "starting_structure": "a calculated one from the Alexandria database"}, "values": {"host_band_gap_eV": 0.55, "stable_charges": [1, 0, -1], "transition_levels": [{"charges": "+1/0", "above_valence_band_eV": 0.34, "below_conduction_band_eV": 0.21}, {"charges": "0/-1", "above_valence_band_eV": 0.35, "below_conduction_band_eV": 0.2}]}, "ground_state": {"method": "r²SCAN+rVV10", "program": "our DFT code", "energy_above_hull_meV_per_atom": 85, "magnetic_order": "none"}, "notes_on_the_results": {"notes": ["Those differ slightly, which adds to the error of any difference between the runs, and can by itself fail a check.", "VASP then ran DD-RSH-CAM on three of the defect's structures and on the perfect cell, with the atoms held. Those are the states that were stable in r²SCAN or might become so, and the hybrid hasn't tested any other charge. The valence-band top is the perfect cell's highest level, moved by r²SCAN's step from its k-point to the true top, and the gap of 0.5 eV is DD-RSH-CAM's by our DFT code. These values leave out spin–orbit coupling, which narrows the ground state's gap by 0.08 eV. DD-RSH-CAM's share of exact exchange falls from 100% at short range to 8% at long range, which is the inverse of the crystal's electronic permittivity, and is half way between at 0.4 Å.", "As the Fermi level rises through the gap, the defect's charge goes from +1 to 0, then −1. (+1/0) lies 0.34 eV above the valence-band top and 0.21 eV below the conduction-band bottom. (0/−1) lies 0.35 eV above the valence-band top and 0.20 eV below the conduction-band bottom.", "Counting from the valence-band top, the study from r²SCAN+rVV10's energies, in HSE06's gap of 0.5 eV, has (+1/0) at 0.26 eV; (0/−1) at 0.31 eV. That puts (+1/0) 0.21 eV and (0/−1) 0.16 eV below HSE06's conduction-band bottom.", "At a charge of +1, it has 1 Sb at 2.79 Å and 3 Te at 2.84 to 2.90 Å, where In had 1 Sb at 2.75 Å and 3 Te at 2.86 to 2.89 Å. At a charge of 0, with one unpaired electron and 70% of the atoms' spin on one Sn, two Te and one Sb, it has 1 Sb at 2.85 Å and 3 Te at 2.94 to 3.03 Å, where In had 1 Sb at 2.75 Å and 3 Te at 2.86 to 2.89 Å. At a charge of −1, it has 1 Sb at 2.92 Å and 3 Te at 3.04 to 3.15 Å, where In had 1 Sb at 2.75 Å and 3 Te at 2.86 to 2.89 Å, and lies 0.7 Å off the site.", "Not every starting structure settled in the search for a distortion that traps an electron at a charge of +1, so a lower state at a charge of 0 may have been missed.", "The charge 0 is stable by only 0.01 eV, which is within this method's error, so it may not be stable at all."]}, "run_times": {"this_property": ["Our DFT code, r²SCAN DFPT permittivity and Born charges with their ground state (12 atoms, 96 k-points, further k-points of its own for the field's response): 6.6 min on 16 vCPUs (Intel Xeon).", "Our DFT code, RPA@r²SCAN dielectric matrix at one q-point with its ground state (12 atoms, 1 k-point, 1,711 empty bands, 150 eV screening cutoff): 54 s on 16 vCPUs (Intel Xeon).", "Our DFT code, DD-RSH-CAM single point, 2 runs (12 atoms, 36 k-points): 3.5 to 3.8 min each on 16 vCPUs (Intel Xeon).", "Our DFT code, DD-RSH-CAM's screened stand-in single point with band energies, 2 runs (12 atoms, 36 k-points): 4.0 min (bands at 3 k-points) and 4.4 min (bands at 4 k-points) on 16 vCPUs (Intel Xeon).", "Our DFT code, r²SCAN single point, 2 runs (12 atoms): 17 s (3×3×3 k-mesh) and 32 s (96 k-points) on 4 vCPUs (AMD EPYC).", "Our DFT code, r²SCAN single point with band energies (12 atoms, 72 k-points, bands at 76 k-points): 24 s on 16 vCPUs (AMD EPYC).", "Our DFT code, r²SCAN single point with band energies, 5 runs (12 atoms, 72 k-points): from 34 s (bands at 7 k-points) to 37 s (bands at 10 k-points) on 4 vCPUs (AMD EPYC), summing to 2.9 min.", "Our DFT code, HSE06 single point with band energies, 2 runs (12 atoms, 36 k-points): 3.8 min (bands at 4 k-points) and 5.8 min (bands at 3 k-points) on 16 vCPUs (Intel Xeon).", "Our DFT code, HSE06 single point (12 atoms, 36 k-points): 4.2 min on 16 vCPUs (Intel Xeon).", "Our DFT code, r²SCAN single point with band energies (12 atoms, 60 k-points, bands at 4 k-points): 22 s on 4 vCPUs (Intel Xeon).", "Our DFT code, r²SCAN DFPT permittivity and Born charges with their ground state (12 atoms, 3×3×3 k-mesh): 3.1 min on 16 vCPUs (AMD EPYC).", "Our DFT code, r²SCAN DFPT Γ-point phonons with their ground state (12 atoms, 3×3×3 k-mesh): 54 min on 16 vCPUs (Intel Xeon).", "pydefect, finite-size charge corrections, 12 runs: 2 to 4 s each on 4 vCPUs, summing to 33 s.", "Its runs, timed or not, include those on the perfect crystal, and the semilocal search for the defect's structures."]}}